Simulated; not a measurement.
{"formula": "Ca3Mg2Cu2P4", "space_group": "P-3m1", "property": "spin–orbit splittings at the band edges", "method": {"name": "r²SCAN with spin–orbit coupling", "program": "dft", "known_error": "In our tests on 11 semiconductors with no atom heavier than tellurium, r²SCAN's split-off energies were typically 5% under the measured ones (in Carrier and Wei, arXiv:cond-mat/0403409), while its gaps are usually too narrow, and its spin splittings have had only one test against measurement (Sakano et al., arXiv:1205.3005)."}, "notes": ["The bands, and so the gap, were made self-consistent with spin–orbit coupling, with no atom moved.", "The crystal has an inversion, which with time reversal keeps every level twofold, so no band's spins are split.", "Coordinates of k are in the reciprocal axes of the conventional cell."], "structure": {"cell": {"a": 4.104, "c": 14.827}, "sites": [["Ca", "1a", 0, 0, 0], ["Ca", "2c", 0, 0, 0.2617], ["Mg", "2d", "1/3", "2/3", 0.4369], ["Cu", "2d", "1/3", "2/3", 0.8685], ["P", "2d", "1/3", "2/3", 0.1309], ["P", "2d", "1/3", "2/3", 0.6175]], "relaxed_in": "r²SCAN", "starting_structure": "a calculated one, made by putting other elements into a structure from the Materials Project or the Crystallography Open Database and relaxing it with the learned potential PET-OMat"}, "values": {"r²SCAN_gap_without_the_coupling_eV": 0.55, "r²SCAN_gap_with_the_coupling_eV": 0.53, "valence_top_at": "Γ", "conduction_bottom_at": "near k = (0.49, 0, 0.25)", "valence_spin_splitting_meV": 0, "valence_spin_splitting_coefficient_α_eV_Å": 0, "conduction_spin_splitting_meV": 0, "conduction_spin_splitting_coefficient_α_eV_Å": 0}, "ground_state": {"method": "r²SCAN", "program": "dft", "energy_above_hull_meV_per_atom": 16, "magnetic_order": "none"}, "notes_on_the_results": {"notes": ["Without the coupling, neither edge is a threefold level that lies clear of the other bands, so no split-off energy is given.", "The remaining notes are on the crystal's structure and ground state.", "At its size, the gap in r²SCAN is typically 20 to 40% too narrow, by our tests, and can be under half the real one."]}, "run_times": {"this_property": ["r²SCAN+SOC single point with band energies (11 atoms, 98 k-points, with a search for the band edges over many further k-points): 16 s on 16 vCPUs (AMD EPYC)."]}}